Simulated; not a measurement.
{"formula": "CsNbSe3", "space_group": "Cmc2_1", "property": "refractive index and optical absorption", "method": {"name": "r²SCAN+rVV10 by independent particles, moved to HSE06's gap, without excitons, local fields, phonons or spin–orbit coupling", "program": "dft", "known_error": "In our tests on 54 crystals with direct gaps over 1.2 eV, it missed the refractive index measured below the gap by 3% on average, while Abbe numbers were about a quarter too high, and absorption near the edge was often only half the measured."}, "caution": "Some of these results are doubtful; see the notes after them.", "structure": {"cell": {"a": 7.546, "b": 12.975, "c": 6.169}, "sites": [["Cs", "4a", 0, 0.1584, 0], ["Nb", "4a", 0, 0.4718, 0.22], ["Se", "4a", 0, 0.3457, 0.5256], ["Se", "8b", 0.2398, 0.4131, 0.9928]], "relaxed_in": "r²SCAN+rVV10", "starting_structure": "a calculated one from the Alexandria database"}, "values": {"refractive_index_at_long_wavelengths": 2.97, "electronic_permittivity": 8.98, "refractive_index_at_589_nm": 3.47, "refractive_index_at_589_nm_by_polarisation": {"along a": 3.22, "along b": 3.03, "along c": 4.16}, "birefringence_at_long_wavelengths": 0.959, "birefringence_at_589_nm": 1.13, "abbe_number": null, "onset_of_direct_absorption_at_1_per_μm_eV": 1.36, "onset_above_band_gap_eV": 0.85, "onset_of_direct_absorption_at_10_per_μm_eV": 1.57, "direct_absorption_at_589_nm_per_μm": 22, "efficiency_of_an_ideal_solar_cell_0.5_μm_thick_by_direct_absorption_percent": 9.1}, "ground_state": {"method": "r²SCAN+rVV10", "program": "dft", "energy_above_hull_meV_per_atom": 0, "magnetic_order": "none"}, "notes_on_the_results": {"notes": ["Every transition is moved up by 0.35 eV, which makes the least direct gap 0.51 eV, as in HSE06. That is also its band gap.", "The transition across r²SCAN+rVV10's least direct gap, at Γ, is forbidden or nearly so: its Kane energy 2|p|²/m is under 0.01 eV. The first transition at that point whose mean Kane energy is 1 eV or more lies 1.14 eV higher.", "Direct absorption that is under 1 per μm, but can still matter in a thick piece, begins at the least direct gap of 0.51 eV.", "Some polarisation reaches 1 per μm at 1.00 eV, but from 1.16 to 1.34 eV none does, and only at 1.58 eV do they all. By axis, it is first reached at 1.34 eV along a, 1.58 eV along b and 1.00 eV along c. In between, the strongest absorption falls back to 0.27 per μm, at 1.32 eV.", "Up to 8 eV, the mean ε₂, smoothed by 0.1 eV, has 5 peaks, of which the lowest in energy and the most prominent are 7.7 at 1.7 eV, 9.6 at 2.3 eV, 6.9 at 3.2 eV and 6.7 at 4.9 eV.", "Light of 589 nm lies above the direct gap, so the index there is the real part of a complex one, which we haven't tested and which can change fast with the wavelength. The mean index doesn't rise from 656 nm to 486, where it is 3.20 and 2.64, so it has no Abbe number.", "The mean indices, the absorption, its onsets and the efficiency are from n and k averaged over the three principal polarisations, whose permittivities are the eigenvalues of the complex tensor. The electronic permittivity is the mean of those eigenvalues in the static limit, and so needn't be the mean index squared. At 589 nm the three polarisations have indices of 3.03, 3.22 and 4.16, and coefficients 4πk/λ of 7.9, 11 and 48 per μm. Where the polarisations differ much, a real film or powder can be far from their mean, depending on its grains' size and orientation.", "Sunlight (AM1.5G) offers 66.4 mA/cm² above the band gap of 0.51 eV, of which a film 500 nm thick on a mirror, with no reflection at its front, absorbs 40.8. With only the radiative loss of a perfect absorber with that gap, a film's efficiency would be 9.1%. That is as uncertain as the absorption near the edge.", "The shift exceeds the gap that it corrects, so the strength of the absorption near the edge is uncertain.", "A weaker band lies below the main absorption, and the onset at 1 per μm may be either's.", "The onsets share the error of HSE06's gap. In our tests on 27 semiconductors to which it gave under 1 eV, HSE06 missed the measured gap by 0.2 eV on average.", "The remaining notes are on the crystal's structure and ground state.", "In r²SCAN+rVV10, a gap as narrow as this crystal's is often half the real one, or less."]}, "run_times": {"this_property": ["HSE06 single point with band energies, 2 runs (10 atoms, 75 k-points): 35 s (bands at 3 k-points) and 41 s (bands at 5 k-points) on 16 vCPUs (AMD EPYC).", "HSE06 single point (10 atoms, 75 k-points): 37 s on 16 vCPUs (Intel Xeon).", "r²SCAN+rVV10 single point with independent-particle optics (10 atoms, 120 k-points, 60-point k-mesh for the optics, 134 bands, k·p interpolation between the k-points): 1.8 min on 4 vCPUs (Intel Xeon).", "r²SCAN+rVV10 single point with independent-particle optics (10 atoms, 120 k-points, 1 k-point for the optics, 24 empty bands): 71 s on 4 vCPUs (Intel Xeon).", "Together these used 42 vCPU-minutes."]}}